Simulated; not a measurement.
{"formula": "SrYb(OH)2Br2", "space_group": "P3m1", "property": "relaxed structure and formation energy", "method": {"name": "r²SCAN", "program": "our DFT code", "known_error": "On oxides and halides in our tests, it missed measured formation enthalpies by 0.07 eV per atom and volumes by 1% on average. Its competing phases and elements may have used any of our builds. Put on one zero, their energies agreed within 0.13 meV per atom in nine of ten, but about one magnetic run in fifty ended in another state."}, "notes": ["A learned potential took the relaxation's first steps, and DFT finished it. No distortion of lower symmetry was looked for, except any that an order of spins or orbitals brings, so the crystal may be unstable against one.", "The hull is built from a list of measured and predicted phases of these elements, in the same method. Most of those were relaxed by a learned potential and then loosely by DFT, which in a few left the potential's cell as it was.", "The formation energy leaves out zero-point energy, which matters with so much hydrogen.", "A label such as O1 counts that element's sites, in the structure's order.", "Our list of phases has no other structure of this formula, so none was compared.", "r²SCAN binds trivalent Yb too weakly, by about 0.6 eV for each Yb atom beyond its usual error, and divalent YbCl₂ by 0.4, in our tests against measurement.", "With spin–orbit coupling a gap in r²SCAN is usually too narrow, so it needn't be nearer the real one than the gap without."], "caution": "Some of these results are doubtful; see the notes after them.", "structure": {"cell": {"a": 4.064, "c": 10.445}, "sites": [["Sr", "1a", 0, 0, 0], ["Yb", "1b", "1/3", "2/3", 0.4989], ["O", "1c", "2/3", "1/3", 0.4445], ["O", "1c", "2/3", "1/3", 0.9341], ["H", "1c", "2/3", "1/3", 0.3519], ["H", "1c", "2/3", "1/3", 0.8415], ["Br", "1a", 0, 0, 0.6848], ["Br", "1b", "1/3", "2/3", 0.2018]], "relaxed_in": "r²SCAN", "before_relaxation": {"source": "a calculated one from the Open Quantum Materials Database", "space_group": "P3m1", "cell": {"a": 3.999, "c": 10.384}, "sites": [["Sr", "1a", 0, 0, 0], ["Yb", "1b", "1/3", "2/3", 0.4924], ["O", "1c", "2/3", "1/3", 0.4412], ["O", "1c", "2/3", "1/3", 0.9286], ["H", "1c", "2/3", "1/3", 0.3463], ["H", "1c", "2/3", "1/3", 0.8345], ["Br", "1a", 0, 0, 0.6774], ["Br", "1b", "1/3", "2/3", 0.2035]]}}, "values": {"formation_energy_eV_per_atom": -2.14, "energy_above_hull_meV_per_atom": 69, "cohesive_energy_eV_per_atom": 4.24, "band_gap_eV": 0.31, "gap_is_direct": false, "least_direct_gap_eV": 0.36, "density_g_per_cm3": 5.05, "volume_Å3_per_atom": 18.68, "magnetic_order": "none", "formation_energy_with_spin_orbit_eV_per_atom": -2.126, "band_gap_with_spin_orbit_eV": 0.0, "states_at_fermi_level_with_spin_orbit_per_eV_per_atom": null, "dimensions_of_bonding": 3, "is_polar": true, "nearest_neighbours_Å": {"O–H": 0.97, "Yb–O": 2.41, "Sr–O": 2.45, "H–Br": 2.82}, "neighbours": {"Sr": "3 O at 2.45 Å and 4 Br (3 at 3.15 and 1 at 3.29 Å)", "Yb": "3 O at 2.41 Å and 4 Br (3 at 3.05 and 1 at 3.10 Å)", "O1": "1 H at 0.97 Å and 3 Yb at 2.41 Å", "O2": "1 H at 0.97 Å and 3 Sr at 2.45 Å", "H1 and H2": "1 O at 0.97 Å, facing 3 Br at 2.82 to 2.86 Å (O–H···Br 124 to 125°)", "Br1": "3 H at 2.86 Å (bonded to other atoms), 3 Yb at 3.05 Å and 1 Sr at 3.29 Å", "Br2": "3 H at 2.82 Å (bonded to other atoms), 1 Yb at 3.10 Å and 3 Sr at 3.15 Å"}, "lowest_mixture_of_other_formulas": [{"formula": "SrBr2·H2O", "space_group": "Pnma", "share_of_atoms": 0.375, "formation_energy_eV_per_atom": -1.769, "structure_is_from": "the Materials Project"}, {"formula": "Yb2O2Br", "space_group": "P-3m1", "share_of_atoms": 0.312, "formation_energy_eV_per_atom": -3.187, "structure_is_by_analogy": true}, {"formula": "Sr(OH)Br", "space_group": "C2/m", "share_of_atoms": 0.25, "formation_energy_eV_per_atom": -2.203, "structure_is_from": "the Materials Project"}, {"formula": "H2", "share_of_atoms": 0.062}], "energy_above_that_mixture_meV_per_atom": 69}, "notes_on_the_results": {"notes": ["The values with spin–orbit coupling rest on a further run, with no atom moved. All the others leave it out. In our tests on six compounds, our DFT code and VASP differed by 0.01 eV per atom on average in the coupling's effect on the formation energy. The states vary steeply with energy near the Fermi level, so their average can be far from the density at that level itself.", "With a gap as narrow as this crystal's, r²SCAN can put the wrong valley lowest, as it does in Ge.", "Through its 3 O and 4 Br, Sr shares edges with 6 Sr, and corners with 6 Yb. Through its 3 O and 4 Br, Yb shares edges with 6 Yb, and corners with 6 Sr.", "The formation energy is relative to fcc Sr (ferromagnetic in r²SCAN, unlike the real metal; the moments lower that metal by about 8 meV per Sr atom), fcc Yb, O₂ molecules, H₂ molecules and solid Br₂.", "No moments survive from a start with parallel spins.", "The band gap is indirect, from K to Γ. The least direct gap lies at Γ. r²SCAN puts ytterbium's filled 4f states too high, so the real gap may be much wider than r²SCAN's.", "With spin–orbit coupling any gap is at most 0.04 eV."]}, "run_times": {"relaxation_and_ground_state": ["The learned potential PET-MAD, first guess at the structure, which DFT may not use (8 atoms): 17 s on 4 vCPUs (Intel Xeon).", "Our DFT code, r²SCAN single point, 6 runs (8 atoms): from 9 s (72 k-points, light settings) to 22 s (72 k-points, spin-polarised) on 4 vCPUs (Intel Xeon), summing to 89 s.", "Our DFT code, r²SCAN relaxation (8 atoms, 144 k-points, 7 steps): 28 s on 4 vCPUs (Intel Xeon).", "Our DFT code, r²SCAN single point with band energies, 2 runs (8 atoms, 144 k-points): 15 s (bands at 16 k-points) and 41 s (bands at 123 k-points) on 4 vCPUs (Intel Xeon).", "Our DFT code, r²SCAN+SOC single point with band energies (8 atoms, 72 k-points, bands at 10 k-points): 28 s on 4 vCPUs (Intel Xeon).", "Our DFT code, r²SCAN+SOC single point with density of states (8 atoms, 144 k-points, 1,152-point k-mesh for the density of states): 28 s on 16 vCPUs (Intel Xeon).", "Together these used 22 vCPU-minutes."]}}